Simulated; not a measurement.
{"formula": "BaAg2Br4", "space_group": "I-42d", "property": "effective masses", "method": {"name": "r²SCAN+rVV10 without spin–orbit coupling or phonons, as the bare bands' conductivity masses, averaged over each edge's carriers at 300 K", "program": "The DFT code and BoltzTraP2 26.3.1", "known_error": "In our tests against HSE06 with spin–orbit coupling, r²SCAN's mean masses were 8% off for the electrons of 12 semiconductors and 13% off for the holes of nine, which were mostly too light."}, "notes": ["A carrier's mass is the harmonic mean over directions.", "The distance to the next band is the least at one k-point, among the states within 0.1 eV of the edge.", "Coordinates of k are in the reciprocal axes of the conventional cell.", "The remaining notes are on the crystal's structure and ground state.", "r²SCAN+rVV10 puts Cu's and Ag's filled d levels too high, so such a compound's gap is typically 1 to 2 eV too narrow, and can close."], "values": {"electron_mass_mₑ": 0.34, "electron_masses_by_direction_mₑ": {"in the ab plane": 0.34, "along c": 0.33}, "electron_density_of_states_mass_mₑ": 0.33, "effective_density_of_conduction_states_at_300_K_per_cm3": 4.8e+18, "conduction_bottom_at": "Γ", "distance_to_the_next_conduction_band_eV": 1.48, "hole_mass_mₑ": 2.5, "hole_masses_by_direction_mₑ": {"in the ab plane": 3.6, "along c": 1.5}, "hole_density_of_states_mass_mₑ": 4.3, "effective_density_of_valence_states_at_300_K_per_cm3": 2.3e+20, "valence_top_at": "near k = (0.07, 0, 0.21)", "distance_to_the_next_valence_band_eV": 0.05}, "structure": {"cell": {"a": 9.985, "c": 8.582}, "sites": [["Ag", "8d", 0.4099, 0.25, 0.125], ["Ba", "4a", 0, 0, 0], ["Br", "16e", -0.0018, 0.6876, 0.9185]], "relaxed_in": "r²SCAN+rVV10", "starting_structure": "a calculated one from the Alexandria database"}, "ground_state": {"method": "r²SCAN+rVV10", "program": "dft", "energy_above_hull_meV_per_atom": 59, "magnetic_order": "none"}, "run_times": {"this_property": ["r²SCAN+rVV10 single point with band energies, 2 runs (14 atoms, 3×3×3 k-mesh): 16 s (bands at 1 k-point) and 19 s (bands at 18 k-points) on 4 vCPUs (Intel Xeon).", "r²SCAN+rVV10 single point with band energies, 5 runs (14 atoms, 3×3×3 k-mesh): from 5 s (bands at 24 k-points) to 68 s (bands at 320 k-points) on 16 vCPUs, summing to 3.0 min.", "BoltzTraP2, band interpolation and Boltzmann transport (14 atoms, 5 bands, 328 irreducible k-points): 9 s on 4 vCPUs (AMD EPYC).", "Together these used 50 vCPU-minutes."]}}